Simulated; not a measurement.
{"formula": "La2CuTiO6", "space_group": "P2_1/c", "property": "band gap", "method": {"name": "HSE06, without phonons or spin–orbit coupling", "program": "dft", "known_error": "In our tests on nine magnetic oxides of copper, HSE06's gap was always wider than the measured one, by 1.4 eV on average."}, "notes": ["Whether the gap is direct is judged in the zone of the magnetic cell, which is twice as large as the crystal's primitive cell and folds its bands.", "Excitations within a partly filled d shell can absorb light far below this gap.", "The remaining notes are on the crystal's structure and ground state.", "r²SCAN can choose the wrong magnetic order, or give one to a crystal that really has none."], "caution": "The crystal's structure or ground state is in some doubt; see the notes after the results.", "structure": {"cell": {"a": 5.614, "b": 5.741, "c": 9.453, "beta": 126.06}, "sites": [["La", "4e", 0.257, 0.0464, 0.7497], ["Cu", "2a", 0, 0, 0], ["Ti", "2d", 0.5, 0, 0.5], ["O", "4e", 0.1703, 0.0212, 0.2482], ["O", "4e", 0.262, 0.6917, 0.0413], ["O", "4e", 0.3492, 0.2199, 0.0423]], "relaxed_in": "r²SCAN", "starting_structure": "a calculated one from the Materials Project"}, "values": {"band_gap_eV": 2.96, "gap_type": "indirect", "least_direct_gap_eV": 3.34, "sizes_of_the_largest_moments_within_atomic_spheres_μB": {"Cu": 0.76}}, "ground_state": {"method": "r²SCAN", "program": "dft", "energy_above_hull_meV_per_atom": 29, "band_gap_eV": 0.53, "magnetic_order": "antiferromagnetic"}, "notes_on_the_results": {"notes": ["The remaining notes are on the crystal's structure and ground state.", "In rougher runs, whose k-points may differ, another magnetic order has nearly the lowest one's energy, and a gap in r²SCAN that is about 0.3 eV wider."]}, "run_times": {"this_property": ["HSE06 single point with band energies (40 atoms, 18 k-points, bands at 8 k-points, spin-polarised): 4.5 min on 32 vCPUs (AMD EPYC)."]}}